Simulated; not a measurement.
{"formula": "C22H20N6O10Zn", "space_group": "P-1", "property": "effective masses", "method": {"name": "r²SCAN+rVV10 without spin–orbit coupling or phonons, as the bare bands' conductivity masses, averaged over each edge's carriers at 300 K", "program": "The DFT code and BoltzTraP2 26.3.1", "known_error": "We have no test on crystals of molecules, whose masses depend strongly on the functional, and whose real carriers often hop as small polarons."}, "notes": ["A carrier's mass is the harmonic mean over directions.", "The distance to the next band is the least at one k-point, among the states within 0.1 eV of the edge.", "Values are capped at 50 mₑ. A heavier mass is only rough, and the interpolation's noise can make it far too light.", "Coordinates of k are in the reciprocal axes of the conventional cell.", "The remaining notes are on the crystal's structure and ground state.", "In a crystal of molecules, the gap in r²SCAN+rVV10 was typically 35 to 45% narrower than by G₀W₀ in our tests."], "values": {"electron_mass_mₑ": 2.5, "electron_masses_by_direction_mₑ": {"at 12° from [1−10]": 1.2, "at 4° from [110]": 2.7, "normal to the ab plane": "over 50"}, "electron_density_of_states_mass_mₑ": 2.5, "effective_density_of_conduction_states_at_300_K_per_cm3": 9.7e+19, "conduction_bottom_at": "zone-boundary point k = (0, 0.5, −0.5)", "distance_to_the_next_conduction_band_eV": 0.74, "hole_mass_mₑ": 2.6, "hole_masses_by_direction_mₑ": {"at 2° from a": 0.9, "at 7° from the normal to the ac plane": 18, "normal to the ab plane": "over 50"}, "hole_density_of_states_mass_mₑ": 3.7, "effective_density_of_valence_states_at_300_K_per_cm3": 1.8e+20, "valence_top_at": "zone-boundary point k = (0.5, −0.5, 0)", "distance_to_the_next_valence_band_eV": 0.67}, "structure": {"cell": {"a": 4.942, "b": 6.467, "c": 18.606, "alpha": 93.73, "beta": 97.87, "gamma": 110.58}, "sites": [["Zn", "1a", 0, 0, 0], ["C", "2i", 0.0285, 0.6679, 0.6068], ["C", "2i", 0.0244, 0.6263, 0.9106], ["C", "2i", 0.0187, 0.9628, 0.6804], ["C", "2i", 0.1657, 0.99, 0.3731], ["C", "2i", 0.1539, 0.2959, 0.4503], ["C", "2i", 0.1875, 0.2974, 0.1329], ["C", "2i", 0.2547, 0.1201, 0.4413], ["C", "2i", 0.3462, 0.3652, 0.2034], ["C", "2i", 0.3689, 0.5396, 0.2613], ["C", "2i", 0.4349, 0.0854, 0.1534], ["C", "2i", 0.4389, 0.0778, 0.5019], ["O", "2i", 0.0822, 0.4668, 0.8827], ["O", "2i", 0.1382, 0.7297, 0.9737], ["O", "2i", 0.2137, 0.6655, 0.2449], ["O", "2i", 0.3365, 0.2102, 0.9478], ["O", "2i", 0.477, 0.4334, 0.6794], ["N", "2i", 0.1169, 0.7963, 0.6712], ["N", "2i", 0.2466, 0.1229, 0.1029], ["N", "2i", 0.4994, 0.2275, 0.2145], ["H", "2i", 0.111, 0.5336, 0.6024], ["H", "2i", 0.0923, 0.0637, 0.7333], ["H", "2i", 0.0914, 0.6159, 0.1934], ["H", "2i", 0.2349, 0.8524, 0.361], ["H", "2i", 0.2178, 0.4022, 0.502], ["H", "2i", 0.2796, 0.3318, 0.9303], ["H", "2i", 0.3509, 0.7691, 0.7369], ["H", "2i", 0.4733, 0.1815, 0.5533], ["H", "2i", 0.5329, 0.2681, 0.9779], ["H", "2i", 0.5286, 0.9596, 0.1455]], "relaxed_in": "r²SCAN+rVV10", "starting_structure": "a measured one from the Crystallography Open Database"}, "ground_state": {"method": "r²SCAN+rVV10", "program": "dft", "energy_above_hull_meV_per_atom": 176, "magnetic_order": "none"}, "notes_on_the_results": {"notes": ["Electrons, whose edge lies at the zone-boundary point k = (0, 0.5, −0.5): 1.22 mₑ at 12° from [1−10], 2.71 at 4° from [110] and 620 normal to the ab plane, with a harmonic mean of 2.52. Their density-of-states mass, with all bands and valleys, is 2.46 mₑ. At the edge's own wavevector, the next band lies 0.88 eV higher. Among the states within 0.1 eV of the edge, that vertical distance falls to about 0.74 eV.", "Holes, whose edge lies at the zone-boundary point k = (0.5, −0.5, 0): 0.90 mₑ at 2° from a, 17.5 at 7° from the normal to the ac plane and 41000 normal to the ab plane, with a harmonic mean of 2.56. Their density-of-states mass, with all bands and valleys, is 3.71 mₑ. At the edge's own wavevector, the next band lies 0.77 eV lower. Among the states within 0.1 eV of the edge, that vertical distance falls to about 0.67 eV.", "The remaining notes are on the crystal's structure and ground state.", "Its volume ends 6% smaller than in the measured structure from which it began. The calculation leaves out thermal and zero-point expansion."]}, "run_times": {"this_property": ["r²SCAN+rVV10 single point with band energies, 5 runs (59 atoms, 20 k-points): from 12 s (bands at 7 k-points) to 1.8 min (bands at 320 k-points) on 16 vCPUs, summing to 3.9 min.", "BoltzTraP2, band interpolation and Boltzmann transport (59 atoms, 2 bands, 330 irreducible k-points): 5 s on 4 vCPUs (AMD EPYC).", "Together these used 63 vCPU-minutes."]}}